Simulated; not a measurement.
{"formula": "HfAuAl", "space_group": "F-43m", "property": "band gap", "method": {"name": "HSE06, without phonons or spin–orbit coupling, but for the values that name the coupling", "program": "dft", "known_error": "In our tests on 27 semiconductors to which it gave under 1 eV, HSE06 missed the measured gap by 0.2 eV on average."}, "notes": ["HSE06's band edges were sought on its k-mesh, at points where the ground state's bands lie at or near their edges, and where its own levels pointed to a narrower gap. So a place that symmetry doesn't fix is usually taken from those bands, and is only rough.", "The change that spin–orbit coupling makes to the gap is from HSE06 made self-consistent with it.", "In our tests on 16 gaps under 4 eV, HSE06 with the coupling was 0.2 eV narrower than measured on average, and it can be 1 eV narrower in an ionic crystal.", "Coordinates of k are in the reciprocal axes of the conventional cell."], "caution": "The crystal's structure or ground state is in some doubt; see the notes after the results.", "values": {"band_gap_eV": 0.94, "gap_type": "indirect", "valence_top_at": "near k = (0.18, 0.18, 0)", "conduction_bottom_at": "X", "least_direct_gap_eV": 1.13, "least_direct_gap_at": "X", "band_gap_with_spin_orbit_eV": 0.86, "least_direct_gap_with_spin_orbit_eV": 1.18}, "structure": {"cell": {"a": 6.25}, "sites": [["Hf", "4a", 0, 0, 0], ["Au", "4c", 0.25, 0.25, 0.25], ["Al", "4b", 0.5, 0.5, 0.5]], "relaxed_in": "r²SCAN", "starting_structure": "a calculated one from the Alexandria database"}, "ground_state": {"method": "r²SCAN", "program": "dft", "energy_above_hull_meV_per_atom": 26, "band_gap_eV": 0.82, "band_gap_with_spin_orbit_eV": 0.73, "magnetic_order": "none"}, "notes_on_the_results": {"notes": ["The remaining notes are on the crystal's structure and ground state.", "The crystal lies 26 meV per atom above another structure of this formula, one from our own calculations in space group P-62m."]}, "run_times": {"this_property": ["HSE06 single point with band energies, 2 runs (3 atoms): 7 s (4×4×4 k-mesh, bands at 2 k-points) and 10 s (6×6×6 k-mesh, bands at 1 k-point) on 16 vCPUs (AMD EPYC).", "HSE06+SOC single point with band energies (3 atoms, 4×4×4 k-mesh, bands at 2 k-points): 23 s on 16 vCPUs (AMD EPYC).", "Together these used 11 vCPU-minutes."]}}